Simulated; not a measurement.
{"fragment": "SiH3CH3", "formula": "SiCH6", "face": "Ir(111)", "about": "Part of a network of reactions for the thermal atomic layer deposition of Ir on itself. The slab was cut from the crystal at rev-vdW-DF2's lattice (a = 3.859 Å), and is 11.1 Å thick, with its lowest 67% of atoms held. In rev-vdW-DF2's tests of this slab with Cl, CO and an adatom, a finer k-mesh than the energies' moved an energy of adsorption by up to 0.02 eV (1.0%), a wider cell (where the site was the same) by 0.05 eV (2.3%), and more held layers by 0.06 eV (2.9%), where the percentages are of those energies' mean size.", "method": "Plane-wave PAW DFT. rev-vdW-DF2 made the structures and vibrations, from starts that learned potentials proposed, and r²SCAN+rVV10, optB88-vdW and RPBE are single points on those structures. optB88-vdW is close kin to rev-vdW-DF2, so their agreement shows little, and RPBE has no dispersion, so it binds large fragments too weakly. A star marks what is adsorbed. Each fragment is alone in its cell on a clean face, where a film that grows is crowded and rough. Energies are electronic, with no zero-point energy unless they say so. The slab is Ir96, with its lowest 64 atoms held, in a cell of 1.03 nm² by 30 Å, with a dipole correction. Its k-mesh is 2×2 shifted for structures and 3×3 shifted for energies, which are extrapolated from a Gaussian smearing of 0.2 eV. Each energy had a search for lower electronic states. rev-vdW-DF2's also tested for a magnet, and the other methods have spin only where it found one. Free molecules and solids were relaxed in rev-vdW-DF2 too, in cells and meshes of their own, and each method has one cutoff for them and the slab. Atoms count as bonded within 1.22 times the sum of their covalent radii plus 0.1 Å, and hollows of different stacking aren't told apart. Wavenumbers are with the slab held still, so by the reduced mass the stretch of a bond to one of its atoms is too low, by up to about half where that atom is much the lighter.", "search": "The learned potential PET-MAD relaxed 40 starts, which were made by bringing the free molecule down onto the face, so a form that lies behind a barrier isn't among them. Another learned potential relaxed 96 more starts. DFT relaxed 4 of the proposed structures.", "known_errors": ["Against 9 binding energies of H, O and small molecules on Ru, Rh and Ir, derived from measurements, the mean absolute error was 0.33 eV (29% of the mean size) in rev-vdW-DF2, 0.49 (43%) in r²SCAN+rVV10, 0.33 (29%) in optB88-vdW and 0.29 (25%) in RPBE. In rev-vdW-DF2, all of them were too strong. RPBE's error is mostly that of NH₃ and two alkanes, which it binds too weakly or not at all. In rev-vdW-DF2, 7 differences between them of over 0.2 eV (0.61 on average) were 25% off, and 100% had the right sign. So rev-vdW-DF2 missed our pass mark (0.2 eV and 25%, with differences under 50% off and 85% right in sign). Trends between faces are barely tested. No measured case had a halogen, a precursor or a large ligand, or was on Mo or a compound.", "A random 75 early fragments were searched again, about three times as hard and from another seed. In rev-vdW-DF2 that found a state over 0.1 eV lower (3% of a mean formation energy) in 6 of them, by at most 0.8 eV. The larger ones among them had had about 50 to 65 starts on PET-MAD, where later ones have 112."], "first_starts_that_became_something_else_on_PET-MAD": {"SiCH3* + 3 H*": 22, "SiHCH3* + 2 H*": 18}, "outcome": "No minimum was found in which it stays whole. In rev-vdW-DF2 the lowest of its starts relaxed to SiCH3* + 3 H*.", "run_times": ["a search for a fragment's poses with the learned potential PET-MAD (104 atoms): 232 s on 16 vCPUs (AMD EPYC).", "relaxations with a learned potential, and not DFT (104 atoms): 25 s on one shared H100.", "rev-vdW-DF2 relaxation of a slab, 5 runs (96 to 104 atoms): 58 to 1,025 s each on 16 vCPUs (AMD EPYC, Intel Xeon).", "rev-vdW-DF2 single point on a slab, with a search for lower electronic states, 2 runs (96 atoms): 37 to 456 s each on 16 vCPUs (AMD EPYC).", "r²SCAN+rVV10 single point on a slab, with a search for lower electronic states (96 atoms): 276 s on 16 vCPUs (AMD EPYC).", "optB88-vdW single point on a slab, with a search for lower electronic states (96 atoms): 70 s on 16 vCPUs (AMD EPYC).", "RPBE single point on a slab, with a search for lower electronic states (96 atoms): 52 s on 16 vCPUs (AMD EPYC)."]}